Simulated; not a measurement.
{"formula": "Sr2InSn2", "space_group": "P4/mnc", "property": "Bader charges", "method": {"name": "r²SCAN, with Bader's analysis of the density", "program": "our DFT code", "known_error": "In our tests on over 100 crystals, our DFT code's and VASP's mean charges of an element differed by 0.01 e in the median, and by about 0.3 e at most, in perchlorates, where our DFT code's match a calculation with all the electrons."}, "notes": ["A Bader charge is not an oxidation state: in a salt it's usually smaller, and in an alloy it also counts how the atoms share the space.", "Our own script averages the atoms' charges, and gives any maximum of the density on a bond between two like atoms of a non-metal or metalloid to those atoms.", "Electrons between the atoms, as in an electride, count as an atom's unless the density has a maximum there.", "The values leave out spin–orbit coupling."], "structure": {"cell": {"a": 7.98, "c": 10.137}, "sites": [["Sr", "8h", 0.1677, 0.3264, 0], ["In", "4e", 0, 0, 0.2122], ["Sn", "8g", 0.1307, 0.6307, 0.25]], "relaxed_in": "r²SCAN", "starting_structure": "a calculated one from the Alexandria database"}, "values": {"mean_charges_e": {"Sr": 1.33, "In": -0.38, "Sn": -1.14}, "mean_basin_volumes_Å3": {"Sr": 21.7, "In": 36.5, "Sn": 40.7}}, "ground_state": {"method": "r²SCAN", "program": "our DFT code", "energy_above_hull_meV_per_atom": 69, "magnetic_order": "none"}, "notes_on_the_results": {"notes": ["The remaining notes are on the crystal's structure and ground state.", "Another structure of this formula, one from Alexandria in space group C2/m, lies 26 meV per atom below the crystal."]}, "run_times": {"this_property": ["Our DFT code, r²SCAN single point with Bader charges (20 atoms, 150 k-points): 26 s on 16 vCPUs (Intel Xeon)."]}}